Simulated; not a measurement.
{"formula": "HfRu2Zn", "space_group": "P4/mmm", "property": "Bader charges", "method": {"name": "r²SCAN, with Bader's analysis of the density", "program": "our DFT code", "known_error": "In our tests on over 100 crystals, our DFT code's and VASP's mean charges of an element differed by 0.01 e in the median, and by about 0.3 e at most, in perchlorates, where our DFT code's match a calculation with all the electrons."}, "notes": ["A Bader charge is not an oxidation state: in a salt it's usually smaller, and in an alloy it also counts how the atoms share the space.", "Our own script averages the atoms' charges, and gives any maximum of the density on a bond between two like atoms of a non-metal or metalloid to those atoms.", "Electrons between the atoms, as in an electride, count as an atom's unless the density has a maximum there.", "The values leave out spin–orbit coupling.", "The remaining notes are on the crystal's structure and ground state.", "The magnetic orders were compared without spin–orbit coupling, which is strong on Ru, and can change which is lowest."], "caution": "The crystal's structure or ground state is in some doubt; see the notes after the results.", "structure": {"cell": {"a": 4.315, "c": 3.236}, "sites": [["Hf", "1a", 0, 0, 0], ["Ru", "2e", 0, 0.5, 0.5], ["Zn", "1c", 0.5, 0.5, 0]], "relaxed_in": "r²SCAN", "starting_structure": "a calculated one from the Alexandria database"}, "values": {"mean_charges_e": {"Hf": 1.6, "Ru": -0.88, "Zn": 0.15}, "mean_basin_volumes_Å3": {"Hf": 12.0, "Ru": 18.1, "Zn": 12.0}}, "ground_state": {"method": "r²SCAN", "program": "our DFT code", "energy_above_hull_meV_per_atom": 96, "magnetic_order": "ferromagnetic"}, "notes_on_the_results": {"notes": ["The remaining notes are on the crystal's structure and ground state.", "DFT often gives a metal weak moments that the real one lacks, so this one's may not be real."]}, "run_times": {"this_property": ["Our DFT code, r²SCAN single point with Bader charges (4 atoms, 3,388 k-points, spin-polarised): 2.5 min on 4 vCPUs (Intel Xeon)."]}}